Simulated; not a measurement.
{"formula": "C16H10O4", "space_group": "P2_1/c", "property": "Bader charges", "method": {"name": "r²SCAN+rVV10, with Bader's analysis of the density", "program": "our DFT code", "known_error": "In our tests on over 100 crystals, our DFT code's and VASP's mean charges of an element differed by 0.01 e in the median, and by about 0.3 e at most, in perchlorates, where our DFT code's match a calculation with all the electrons."}, "notes": ["Sites are numbered by element in the order of the structure's list, and are given only where an element's atoms differ by 0.05 e or more.", "A Bader charge is not an oxidation state: in a salt it's usually smaller, and in an alloy it also counts how the atoms share the space.", "Our own script averages the atoms' charges, and gives any maximum of the density on a bond between two like atoms of a non-metal or metalloid to those atoms."], "caution": "The crystal's structure or ground state is in some doubt; see the notes after the results.", "structure": {"cell": {"a": 10.993, "b": 5.321, "c": 10.802, "beta": 114.25}, "sites": [["C", "4e", 0.0401, 0.1012, 0.4958], ["C", "4e", 0.0547, 0.2171, 0.3893], ["C", "4e", 0.1482, 0.0869, 0.9458], ["C", "4e", 0.1854, 0.0951, 0.0834], ["C", "4e", 0.2733, 0.556, 0.6918], ["C", "4e", 0.3219, 0.5412, 0.8305], ["C", "4e", 0.4036, 0.6164, 0.2721], ["C", "4e", 0.4064, 0.7465, 0.3817], ["H", "4e", 0.0051, 0.1666, 0.2837], ["H", "4e", 0.1858, 0.5438, 0.3935], ["H", "4e", 0.2991, 0.1025, 0.3879], ["H", "4e", 0.448, 0.0561, 0.7585], ["H", "4e", 0.4613, 0.6988, 0.4871], ["O", "4e", 0.1203, 0.2141, 0.6155], ["O", "4e", 0.323, 0.7348, 0.1551]], "relaxed_in": "r²SCAN+rVV10", "starting_structure": "a measured one from the Crystallography Open Database"}, "values": {"mean_charges_e": {"C": 0.22, "H": 0.1, "O": -1.14}, "charges_of_unlike_sites_e": {"C1": 0.47, "C2": 0.01, "C3": 0.0, "C4": 0.47, "C5": 0.45, "C6": -0.01, "C7": 0.39, "C8": -0.01}, "mean_basin_volumes_Å3": {"C": 10.6, "H": 6.1, "O": 14.0}}, "ground_state": {"method": "r²SCAN+rVV10", "program": "our DFT code", "energy_above_hull_meV_per_atom": 326, "magnetic_order": "none"}, "notes_on_the_results": {"notes": ["The remaining notes are on the crystal's structure and ground state.", "In our tests on crystals of molecules, so narrow a gap in r²SCAN+rVV10 was typically 25 to 40% narrower than HSE06's, which may itself be too narrow."]}, "run_times": {"this_property": ["Our DFT code, r²SCAN+rVV10 single point with Bader charges (60 atoms, 64 k-points): 27 s on 16 vCPUs (AMD EPYC)."]}}